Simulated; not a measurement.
{"formula": "Cu2CdSnTe2S2", "space_group": "Fmm2", "property": "point defect", "of": {"defect": "Cu vacancy"}, "method": {"name": "HSE06 supercell at one k-point, with the atoms held where r²SCAN+rVV10 left them after a search in PBEsol, and corrected for its size", "program": "VASP 6.6.1, with our DFT code for the band gap and the permittivities, and pydefect 0.10.1 for the correction", "known_error": "This sort of defect wasn't checked systematically, but donors' levels deeper than 0.1 eV were 0.3 eV from measured ones on average, and anion vacancies' 0.5 eV; those tests had no host whose gap r²SCAN closes."}, "notes": ["A shallow level's depth isn't the hybrid's own, since the model takes its mass and permittivity from the study in r²SCAN.", "The remaining notes are on the crystal's structure and ground state.", "r²SCAN+rVV10 puts Cu's and Ag's filled d levels too high, so such a compound's gap is typically 0.6 to 1.1 eV too narrow, and can close."], "caution": "Some of these results are doubtful; see the notes after them.", "values": {"host_band_gap_eV": 0.56, "stable_charges": [0, -1], "transition_levels": [{"charges": "0/-1", "above_valence_band_eV": 0.03, "below_conduction_band_eV": 0.53, "kind": "shallow acceptor"}]}, "structure": {"cell": {"a": 8.31, "b": 8.333, "c": 11.581}, "sites": [["Cu", "8b", 0.25, 0.25, 0], ["Cd", "4a", 0, 0, 0.2059], ["Sn", "4a", 0, 0, 0.7189], ["Te", "8c", 0, 0.247, 0.3694], ["S", "8d", 0.2372, 0, 0.5879]], "relaxed_in": "r²SCAN+rVV10", "starting_structure": "a calculated one from the Open Quantum Materials Database"}, "ground_state": {"method": "r²SCAN+rVV10", "program": "our DFT code", "energy_above_hull_meV_per_atom": 58, "magnetic_order": "none"}, "notes_on_the_results": {"notes": ["Charges from +1 to −1 were calculated, in a supercell of 48 atoms whose images lie 11.0 Å apart. There, at one mean-value k-point, away from Γ, VASP relaxed six defect structures with PBEsol, and then, with r²SCAN+rVV10, the best at each charge that the defect held. A relaxation stops, often at its first step in the second functional, once it is predicted to gain under 4 meV more in the first or 8 meV in the second, and that gain is counted. One that runs out of steps may have up to 50 meV left. The size correction (after Kumagai and Oba) uses a static permittivity of 12.0 to 13.9 by axis, from our DFT code's perturbation theory with r²SCAN. That functional gives this crystal a direct gap of only 0.06 eV, so the permittivity is a rough one, from a coarse k-mesh that avoids the points of high symmetry.", "VASP then ran HSE06 on two of the defect's structures and on the perfect cell, with the atoms held. Those are the states that were stable in r²SCAN or might become so, and the hybrid hasn't tested any other charge. The valence-band top is the perfect cell's highest level, moved by r²SCAN's step from its k-point to the true top, and the gap of 0.6 eV is HSE06's by our DFT code. Spin–orbit coupling is left out, and may narrow that gap by up to a few tenths of an eV.", "As the Fermi level rises through the gap, the defect's charge goes from 0 to −1. (0/−1) is shallow: no deeper state of its hole was found, and a hydrogen-like model with a calculated band mass of 0.37 free-electron masses binds it by roughly 0.03 eV. No positive state was found to be stable in the gap.", "Counting from the valence-band top, the study from r²SCAN+rVV10's energies, in the same gap, has (0/−1) shallow, about 0.03 eV from the valence-band top by a hydrogen-like model.", "At a charge of −1, its 2 nearest S (at first 2.32 Å away) move about 0.1 Å outwards, and its 2 nearest Te (at first 2.57 Å away) move about 0.2 Å inwards.", "In HSE06 some of the charge is in a band at a charge of 0, so that state is left out.", "These further numbers aren't settled. A state at a charge of 0 isn't counted, since some of the charge is in a band. If it is counted, then by HSE06's own states, at 0 and −1, (0/−1) lies 0.01 eV inside the valence band. The energy of so spread a hole depends on the cell. At its one k-point, the perfect crystal's highest filled level lies 0.22 eV below the valence-band top, and the hole gains up to 0.11 eV by exchange with itself.", "With so narrow a gap in r²SCAN the bands are far from parabolic, so the band mass is rough, and so is a shallow level's depth.", "In r²SCAN+rVV10 the crystal's bands meet or nearly do, so its step to the valence-band top is rough."]}, "run_times": {"this_property": ["Our DFT code, r²SCAN single point, 2 runs (8 atoms): 5 s (4×4×4 k-mesh) and 51 s (432 k-points) on 4 vCPUs.", "Our DFT code, r²SCAN single point with band energies, 4 runs (8 atoms): from 8 s (5×5×5 k-mesh, bands at 4 k-points) to 50 s (245 k-points, bands at 183 k-points) on 4 vCPUs, summing to 96 s.", "Our DFT code, HSE06 single point with band energies, 2 runs (8 atoms, 75 k-points): 56 s (bands at 4 k-points) and 86 s (bands at 2 k-points) on 16 vCPUs.", "Our DFT code, HSE06 single point (8 atoms, 75 k-points): 65 s on 16 vCPUs (Intel Xeon).", "Our DFT code, r²SCAN DFPT permittivity and Born charges with their ground state (8 atoms, 45 k-points): 9.7 min on 4 vCPUs (Intel Xeon Platinum 8488C).", "Our DFT code, r²SCAN DFPT Γ-point phonons with their ground state (8 atoms, 45 k-points): 7.8 min on 16 vCPUs (AMD EPYC).", "pydefect, finite-size charge corrections, 6 runs: 2 to 3 s each on 4 vCPUs, summing to 13 s.", "Its runs, timed or not, include those on the perfect crystal, and the semilocal search for the defect's structures."]}}